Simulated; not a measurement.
{"formula": "Y4GeCSb", "space_group": "Cmcm", "property": "relaxed structure and formation energy", "method": {"name": "r²SCAN", "program": "dft", "known_error": "On alloys and other crystals with few anions or none in our tests, it missed measured formation enthalpies by 0.05 eV per atom and volumes by 1.5% on average. Its competing phases and elements may have used any of our builds. Put on one zero, their energies agreed within 0.13 meV per atom in nine of ten, but about one magnetic run in fifty ended in another state."}, "notes": ["A learned potential took the relaxation's first steps, and DFT finished it. No distortion of lower symmetry was looked for, except any that an order of spins or orbitals brings, so the crystal may be unstable against one.", "The values with spin–orbit coupling rest on a further run, with no atom moved. All the others leave it out.", "The hull is built from a list of measured and predicted phases of these elements, in the same method. Most of those were relaxed by a learned potential and then loosely by DFT, which in a few left the potential's cell as it was.", "In our tests the cohesive energies of 22 transition metals missed by 0.4 eV per atom on average, and a compound carries its elements' errors in proportion.", "The states at the Fermi level are averaged over about 0.1 eV.", "A label such as Y1 counts that element's sites, in the structure's order.", "Our list of phases has no other structure of this formula, so none was compared."], "structure": {"cell": {"a": 6.702, "b": 15.412, "c": 6.713}, "sites": [["Y", "4c", 0, 0.0824, 0.25], ["Y", "4c", 0, 0.4087, 0.25], ["Y", "8d", 0.25, 0.25, 0], ["Ge", "4c", 0, 0.8865, 0.25], ["C", "4c", 0, 0.2471, 0.25], ["Sb", "4c", 0, 0.6071, 0.25]], "relaxed_in": "r²SCAN", "before_relaxation": {"source": "a calculated one from the Alexandria database", "space_group": "Cmcm", "cell": {"a": 6.726, "b": 15.452, "c": 6.733}, "sites": [["Y", "4c", 0, 0.083, 0.25], ["Y", "4c", 0, 0.4084, 0.25], ["Y", "8d", 0.25, 0.25, 0], ["Ge", "4c", 0, 0.8867, 0.25], ["C", "4c", 0, 0.2466, 0.25], ["Sb", "4c", 0, 0.607, 0.25]]}}, "values": {"formation_energy_eV_per_atom": -0.882, "energy_above_hull_meV_per_atom": 36, "cohesive_energy_eV_per_atom": 5.24, "band_gap_eV": 0.0, "states_at_fermi_level_per_eV_per_atom": 0.54, "unenhanced_sommerfeld_coefficient_mJ_per_K2_per_mol_of_atoms": 1.27, "density_g_per_cm3": 5.38, "volume_Å3_per_atom": 24.77, "magnetic_order": "none", "formation_energy_with_spin_orbit_eV_per_atom": -0.882, "band_gap_with_spin_orbit_eV": 0.0, "states_at_fermi_level_with_spin_orbit_per_eV_per_atom": 0.54, "dimensions_of_bonding": 3, "is_polar": false, "nearest_neighbours_Å": {"Y–C": 2.37, "Y–Ge": 3.02, "Y–Sb": 3.06}, "neighbours": {"Y1": "1 C at 2.54 Å, 3 Ge (1 at 3.02 and 2 at 3.39 Å), 2 Sb at 3.37 Å and 4 Y at 3.51 Å", "Y2": "1 C at 2.49 Å, 3 Sb (1 at 3.06 and 2 at 3.37 Å), 2 Ge at 3.37 Å and 4 Y at 3.41 Å", "Y3": "2 C at 2.37 Å (180° apart), 2 Ge at 3.17 Å, 2 Sb at 3.24 Å and 8 Y at 3.35 to 3.51 Å", "Ge": "9 Y at 3.02 to 3.39 Å", "C": "6 Y (4 at 2.37, 1 at 2.49 and 1 at 2.54 Å) [CY₆ octahedron]", "Sb": "9 Y (1 at 3.06, 4 at 3.24 and 4 at 3.37 Å)"}, "lowest_mixture_of_other_formulas": [{"formula": "Y15Ge9C", "space_group": "P6_3mc", "share_of_atoms": 0.397, "formation_energy_eV_per_atom": -0.936, "structure_is_by_analogy": true}, {"formula": "Y3CSb", "space_group": "Cmcm", "share_of_atoms": 0.381, "formation_energy_eV_per_atom": -0.834, "structure_is_from": "OQMD"}, {"formula": "YSb", "space_group": "Fm-3m", "share_of_atoms": 0.133, "formation_energy_eV_per_atom": -1.399, "structure_is_from": "the Materials Project"}, {"formula": "Y3C4", "space_group": "P4/mnc", "share_of_atoms": 0.089, "formation_energy_eV_per_atom": -0.475, "structure_is_from": "the Materials Project"}], "energy_above_that_mixture_meV_per_atom": 36}, "notes_on_the_results": {"notes": ["The formation energy is relative to hcp Y (ferromagnetic in r²SCAN, unlike the real metal; the moments lower that metal by about 40 meV per Y atom), diamond Ge, graphite and rhombohedral Sb.", "No lower state came from starting with parallel or opposed spins."]}, "run_times": {"relaxation_and_ground_state": ["The learned potential PET-MAD, first guess at the structure, which DFT may not use (14 atoms): 12 s on 4 vCPUs (Intel Xeon).", "r²SCAN single point, 2 runs (14 atoms): 16 s (120 k-points, light settings) and 31 s (36 k-points, spin-polarised) on 4 vCPUs.", "r²SCAN single point, 9 runs: from 10 s (14 atoms, 120 k-points, spin-polarised, light settings) to 27 s (28 atoms, 60 k-points, spin-polarised, light settings) on 16 vCPUs (AMD EPYC), summing to 2.0 min.", "r²SCAN relaxation (14 atoms, 120 k-points, 6 steps): 8 s on 16 vCPUs (AMD EPYC).", "r²SCAN single point with band energies (14 atoms, 144 k-points, bands at 133 k-points): 14 s on 16 vCPUs (AMD EPYC).", "r²SCAN single point with density of states (14 atoms, 75 k-points, 600-point k-mesh for the density of states): 14 s on 16 vCPUs (AMD EPYC).", "r²SCAN+SOC single point with density of states (14 atoms, 75 k-points, 600-point k-mesh for the density of states): 41 s on 16 vCPUs (AMD EPYC).", "Together these used 57 vCPU-minutes."]}}